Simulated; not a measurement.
{"material": "amorphous SiO₂/largely crystalline HfO₂ with an oxide layer of 50% Dy and 50% Pa", "family": "dipole layers between amorphous silica and largely crystalline hafnia", "design": {"dopant": "Dy", "codopant": "Pa", "share": 50}, "added_cations_1e14_per_cm2": {"Dy": 3.63, "Pa": 3.63}, "method": "Learned potentials made this structure. NEP89 quenched the two films, and PET-MAD relaxed them, and then, with every mass set to 25 u, melted the middle of the stack at 5000 K, held it at 3200 K for 4.5 ps, cooled it to 1400 K in 9 ps and then to 100 K, and relaxed it. r²SCAN in our DFT code at 500 eV (PAW, Γ point, dipole correction) then relaxed it for up to 12 steps, towards 0.12 eV/Å. Atoms tagged 0 stayed where the potentials put them, and those tagged 2 moved as one body. The undoped stacks' and crystalline oxides' values were calculated beforehand in our DFT code, with the same PAW files. A threshold shift is the vacuum step of a blank, which is the same stack with a layer of HfO₂, less this stack's. The learned potential is poor for open 4f shells, so it melted Y in place of Dy, and only the DFT relaxation tells the two apart. There Dy is trivalent, with its 4f electrons held in the core, so their levels are left out of the gap.", "check_against_measurements": "This method missed its check: for six elements, differences between mean shifts were 0.32 V off, where 0.25 was allowed and predicting no change gives 0.44. That supports a large change's direction, and not its size. The other quantities are unchecked. Measured with Dy alone, in other stacks: about −0.25 V from a 1 nm cap, of which an unknown share reached the interface (Van Elshocht et al., Journal of Vacuum Science and Technology B 27, 209, 2009). No measured shift was compared for Pa.", "limits": "There is no silicon channel, gate metal or fixed charge, and the layer was put at the interface by hand. The potentials have no explicit long-range electrostatics. PET-MAD's energies favour large dipoles more than r²SCAN's do, so it probably exaggerates differences between layers. The slab's free faces can set its gap. The melt's height is fixed by an assumed volume for each oxide, which the added thickness mostly repeats.", "note": "This is one small glass. Its step scatters from glass to glass by 0.6 to 1.2 V, depending on the layer, so only the mean of many is a prediction. A state's shares are as our DFT code divides it among the atoms, and another division would give other shares.", "caution": "Some of these results are doubtful; see the notes after them.", "zero_of_the_shifts": "The blank only adds HfO₂ to HfO₂, which should shift nothing, yet its vacuum step lies 0.26 ± 0.05 V from that of the stack with no layer, for an unknown cause. So the zero of these shifts is unsure by about that much, and those from the blank were mostly more negative than the measured ones. This layer's mean shift is negative from the blank and positive from the stack with no layer, so the calculation doesn't show which way it moves a threshold.", "threshold_shift_of_all_cells_V": {"mean": -0.192, "standard_error": 0.068, "cells": 128, "mean_from_the_stack_with_no_layer": 0.073}, "r2SCAN": {"vacuum_step_hafnia_less_silica_eV": -0.81, "slab_gap_eV": 3.229, "highest_filled_state_shares": {"Si": 0.0, "O": 0.95, "Hf": 0.04, "Pa": 0.0, "Dy": 0.0}, "lowest_empty_state_shares": {"Si": 0.0, "O": 0.13, "Hf": 0.01, "Pa": 0.86, "Dy": 0.0}, "threshold_shift_V": -0.431, "largest_force_left_eV_per_angstrom": 0.101, "dopants": {"Dy": {"effective_coordination_number": 5.28, "oxygen_bond_angstrom": 2.252, "share_of_its_oxygens_on_Si": 0.43, "share_of_its_oxygens_on_Hf": 0.57}, "Pa": {"effective_coordination_number": 5.72, "oxygen_bond_angstrom": 2.184, "share_of_its_oxygens_on_Si": 0.17, "share_of_its_oxygens_on_Hf": 0.74}}, "Si_O_Si_bridges": 42, "oxygens_on_one_Si": 12, "O_O_bonds": 0}, "structure_from_the_learned_potentials": {"cell_angstrom": [10.5, 10.5, 29.0], "elements": "Si Si O O O O Si Si O Si Si Si O O Si O O O O O Si Si Si O Si Si O O Si Si O Si O O O O O Si Si O O O O O O O O O O O Si O Si O O O Si O O O Si O O O O O O O O Si Si O O O O O Hf Hf Hf O O O Hf O O O O O Hf O Hf O Hf O O O O Hf O O Hf O Hf Hf Hf O O Hf Hf O Hf O O O O O Hf O O O O O Hf Hf Hf O Hf O Hf O O O O O O Hf O O O O O Hf O Hf O Pa O Dy O O O O O Pa O O O O O O Dy Pa Pa O Dy Dy O O", "tags": "111011101000100000101010100111110001000011100110010010100101111001100101112111111212122221212121122212221112112222121112212121122211112222221121111111111111111111111111", "positions_angstrom": [[6.278, 0.883, 12.523], [8.046, 1.114, 9.083], [2.096, 5.744, 9.524], [2.651, 1.291, 7.141], [2.774, 0.047, 15.677], [1.038, 7.654, 12.603], [1.868, 9.278, 15.196], [8.625, 1.405, 6.031], [10.497, 1.952, 12.174], [2.862, 2.906, 7.071], [1.826, 6.92, 8.424], [10.411, 3.842, 5.982], [1.525, 9.947, 13.712], [6.499, 3.457, 7.304], [7.624, 4.631, 7.349], [4.256, 3.054, 6.15], [7.015, 5.874, 6.525], [8.949, 10.359, 5.609], [5.835, 7.467, 12.608], [7.37, 8.236, 5.483], [1.118, 9.215, 12.271], [3.783, 0.12, 7.178], [2.644, 4.255, 9.925], [3.461, 9.398, 6.147], [5.801, 8.442, 11.292], [7.291, 8.768, 8.689], [8.755, 1.414, 7.674], [3.544, 0.8, 18.093], [9.502, 8.718, 16.17], [7.823, 3.937, 10.187], [8.973, 6.15, 19.625], [4.31, 3.374, 12.431], [2.096, 7.242, 5.278], [6.136, 8.044, 7.799], [7.091, 1.838, 5.545], [0.522, 4.503, 12.858], [9.135, 4.276, 6.894], [0.604, 6.722, 5.765], [6.324, 7.329, 6.336], [3.176, 3.6, 8.53], [2.65, 7.901, 15.153], [10.132, 9.866, 12.056], [7.354, 2.433, 9.718], [7.843, 4.937, 8.912], [9.776, 2.42, 5.399], [7.028, 8.152, 10.201], [1.776, 8.302, 9.256], [1.421, 3.504, 6.564], [3.222, 7.095, 7.601], [9.294, 3.845, 10.872], [3.409, 7.758, 6.123], [8.639, 8.682, 7.73], [9.456, 0.781, 11.693], [4.869, 7.239, 5.614], [4.33, 8.324, 10.548], [10.0, 7.893, 5.5], [8.78, 8.806, 6.082], [2.237, 9.751, 11.183], [7.026, 10.352, 8.937], [6.838, 4.527, 11.3], [0.198, 3.525, 11.625], [0.549, 9.366, 16.166], [1.354, 3.458, 10.5], [5.224, 0.85, 6.954], [3.758, 9.966, 8.639], [9.236, 0.737, 10.111], [3.827, 4.156, 11.045], [0.204, 5.249, 5.145], [0.657, 6.54, 7.382], [3.065, 9.118, 9.887], [5.748, 2.313, 6.432], [5.926, 10.028, 11.73], [3.723, 9.577, 20.005], [1.02, 0.782, 18.333], [7.944, 2.572, 23.85], [6.086, 4.281, 17.934], [5.699, 3.968, 15.694], [4.806, 4.371, 19.629], [4.945, 7.853, 19.632], [3.735, 2.548, 19.947], [9.567, 7.698, 14.953], [2.694, 6.077, 23.844], [10.271, 7.735, 19.699], [10.386, 2.575, 23.793], [9.075, 8.049, 17.65], [7.946, 6.071, 23.845], [2.688, 9.576, 23.847], [10.34, 7.828, 21.836], [9.091, 7.824, 23.423], [1.142, 5.674, 15.687], [6.504, 9.572, 22.322], [8.792, 4.147, 17.867], [9.092, 0.821, 23.425], [6.2, 6.029, 20.084], [7.617, 4.319, 22.033], [8.689, 0.932, 18.218], [5.288, 9.111, 15.754], [3.838, 0.823, 23.423], [5.09, 0.822, 21.838], [7.619, 0.82, 22.037], [2.236, 2.547, 18.474], [5.09, 7.821, 21.836], [3.838, 7.825, 23.42], [3.84, 4.324, 23.424], [10.087, 0.876, 19.739], [6.31, 9.623, 20.171], [6.387, 7.979, 18.192], [1.254, 6.077, 22.317], [7.623, 9.612, 18.427], [8.352, 9.883, 16.098], [6.504, 6.071, 22.322], [7.618, 7.823, 22.035], [5.09, 4.322, 21.84], [10.341, 0.823, 21.837], [6.938, 2.36, 16.443], [10.387, 6.076, 23.79], [0.024, 6.323, 13.802], [1.689, 2.762, 16.403], [1.005, 2.609, 20.154], [2.368, 7.827, 22.028], [2.369, 0.826, 22.031], [1.025, 9.524, 20.2], [6.503, 2.569, 22.323], [7.508, 2.579, 18.453], [1.252, 9.576, 22.318], [8.985, 2.673, 19.959], [4.861, 0.816, 19.761], [10.382, 9.576, 23.792], [1.255, 2.575, 22.32], [2.693, 2.576, 23.848], [6.529, 5.91, 15.279], [8.898, 6.362, 12.62], [0.908, 6.065, 20.267], [6.254, 2.564, 20.081], [5.129, 9.572, 23.79], [9.091, 4.32, 23.42], [5.135, 2.572, 23.796], [5.137, 6.076, 23.796], [7.939, 9.572, 23.855], [2.369, 4.325, 22.033], [9.034, 9.494, 19.847], [10.102, 4.424, 19.751], [10.341, 4.321, 21.834], [2.277, 9.593, 18.585], [4.916, 4.474, 13.528], [10.414, 3.941, 16.159], [1.204, 7.779, 18.251], [8.138, 1.356, 14.929], [7.14, 3.442, 14.246], [6.111, 0.664, 14.122], [9.205, 5.011, 14.908], [3.676, 8.164, 17.892], [4.363, 2.435, 15.699], [2.617, 6.179, 17.463], [5.452, 2.187, 12.064], [4.135, 5.656, 16.117], [6.143, 0.63, 18.14], [8.0, 1.029, 12.482], [3.058, 2.593, 13.057], [3.752, 6.17, 19.504], [4.753, 7.268, 14.711], [7.263, 5.348, 13.227], [4.942, 0.516, 16.095], [10.121, 2.135, 14.955], [1.782, 1.731, 14.421], [7.461, 6.096, 18.083], [0.893, 4.364, 18.199], [3.44, 4.161, 18.087]]}, "structure_after_r2SCAN": {"cell_angstrom": [10.5, 10.5, 29.0], "elements": "Si Si O O O O Si Si O Si Si Si O O Si O O O O O Si Si Si O Si Si O O Si Si O Si O O O O O Si Si O O O O O O O O O O O Si O Si O O O Si O O O Si O O O O O O O O Si Si O O O O O Hf Hf Hf O O O Hf O O O O O Hf O Hf O Hf O O O O Hf O O Hf O Hf Hf Hf O O Hf Hf O Hf O O O O O Hf O O O O O Hf Hf Hf O Hf O Hf O O O O O O Hf O O O O O Hf O Hf O Pa O Dy O O O O O Pa O O O O O O Dy Pa Pa O Dy Dy O O", "tags": "111011101000100000101010100111110001000011100110010010100101111001100101112111111212122221212121122212221112112222121112212121122211112222221121111111111111111111111111", "positions_angstrom": [[6.286, 0.951, 12.326], [8.041, 1.119, 9.067], [2.066, 5.748, 9.515], [2.651, 1.291, 7.141], [2.797, 0.13, 15.46], [1.194, 7.716, 12.328], [1.881, 9.378, 14.973], [8.625, 1.405, 6.031], [10.556, 1.9, 12.109], [2.862, 2.906, 7.071], [1.826, 6.92, 8.424], [10.411, 3.842, 5.982], [1.511, 10.049, 13.511], [6.499, 3.457, 7.304], [7.624, 4.631, 7.349], [4.256, 3.054, 6.15], [7.015, 5.874, 6.525], [8.949, 10.359, 5.609], [5.899, 7.523, 12.574], [7.37, 8.236, 5.483], [1.146, 9.289, 12.089], [3.783, 0.12, 7.178], [2.662, 4.285, 9.901], [3.461, 9.398, 6.147], [5.796, 8.465, 11.243], [7.291, 8.768, 8.689], [8.755, 1.414, 7.674], [3.569, 0.91, 17.794], [9.534, 8.847, 15.824], [7.86, 3.938, 10.186], [9.024, 6.228, 19.214], [4.388, 3.432, 12.287], [2.096, 7.242, 5.278], [6.136, 8.044, 7.799], [7.091, 1.838, 5.545], [0.578, 4.429, 12.854], [9.135, 4.276, 6.894], [0.604, 6.722, 5.765], [6.324, 7.329, 6.336], [3.176, 3.6, 8.53], [2.638, 7.991, 14.9], [10.114, 9.823, 11.906], [7.368, 2.44, 9.71], [7.843, 4.937, 8.912], [9.776, 2.42, 5.399], [7.036, 8.148, 10.188], [1.776, 8.302, 9.25], [1.421, 3.504, 6.564], [3.222, 7.095, 7.601], [9.353, 3.795, 10.818], [3.409, 7.758, 6.123], [8.639, 8.682, 7.73], [9.489, 0.766, 11.584], [4.869, 7.239, 5.614], [4.312, 8.309, 10.542], [10.0, 7.893, 5.5], [8.78, 8.806, 6.082], [2.257, 9.902, 11.053], [7.026, 10.352, 8.937], [6.941, 4.565, 11.33], [0.243, 3.487, 11.586], [0.562, 9.512, 15.931], [1.411, 3.44, 10.482], [5.224, 0.85, 6.954], [3.758, 9.966, 8.639], [9.296, 0.755, 10.008], [3.884, 4.284, 10.964], [0.204, 5.249, 5.145], [0.657, 6.54, 7.382], [3.072, 9.126, 9.853], [5.748, 2.313, 6.432], [5.896, 10.066, 11.616], [3.766, 9.659, 19.66], [1.054, 0.872, 18.004], [8.0, 2.663, 23.495], [6.12, 4.354, 17.635], [5.638, 4.077, 15.435], [4.859, 4.456, 19.328], [5.0, 7.936, 19.299], [3.776, 2.63, 19.63], [9.698, 7.914, 14.54], [2.75, 6.168, 23.489], [10.302, 7.815, 19.352], [10.442, 2.666, 23.438], [9.079, 8.114, 17.25], [8.002, 6.162, 23.49], [2.744, 9.667, 23.493], [10.396, 7.919, 21.481], [9.147, 7.915, 23.068], [1.168, 5.778, 15.405], [6.56, 9.663, 21.968], [8.818, 4.18, 17.483], [9.148, 0.912, 23.07], [6.259, 6.119, 19.729], [7.673, 4.41, 21.678], [8.704, 1.016, 17.876], [5.348, 9.291, 15.506], [3.894, 0.914, 23.068], [5.146, 0.913, 21.483], [7.675, 0.911, 21.682], [2.284, 2.63, 18.139], [5.147, 7.912, 21.481], [3.894, 7.916, 23.065], [3.896, 4.415, 23.07], [10.117, 0.962, 19.387], [6.362, 9.685, 19.833], [6.419, 8.053, 17.845], [1.311, 6.168, 21.962], [7.649, 9.68, 18.078], [8.374, 9.989, 15.744], [6.56, 6.162, 21.967], [7.674, 7.914, 21.68], [5.146, 4.414, 21.485], [10.398, 0.914, 21.482], [6.804, 2.367, 16.165], [10.443, 6.167, 23.435], [0.167, 6.448, 13.537], [1.696, 2.883, 16.102], [1.036, 2.726, 19.787], [2.424, 7.919, 21.674], [2.425, 0.918, 21.677], [1.07, 9.617, 19.848], [6.559, 2.66, 21.968], [7.527, 2.657, 18.138], [1.308, 9.668, 21.963], [9.012, 2.764, 19.62], [4.886, 0.894, 19.448], [10.438, 9.668, 23.438], [1.311, 2.667, 21.965], [2.749, 2.667, 23.494], [6.564, 6.034, 15.182], [9.077, 6.366, 12.309], [0.967, 6.15, 19.895], [6.293, 2.652, 19.756], [5.185, 9.663, 23.436], [9.147, 4.412, 23.066], [5.191, 2.663, 23.442], [5.193, 6.167, 23.441], [7.996, 9.664, 23.501], [2.425, 4.416, 21.678], [9.082, 9.564, 19.47], [10.137, 4.51, 19.407], [10.397, 4.413, 21.48], [2.31, 9.677, 18.245], [4.971, 4.494, 13.414], [10.427, 4.095, 15.839], [1.218, 7.888, 17.905], [8.134, 1.484, 14.699], [7.252, 3.629, 14.1], [6.098, 0.841, 13.92], [9.201, 5.319, 14.666], [3.7, 8.192, 17.59], [4.281, 2.568, 15.446], [2.613, 6.234, 17.276], [5.504, 2.26, 11.82], [4.133, 5.75, 15.902], [6.16, 0.68, 17.847], [8.017, 1.05, 12.321], [3.139, 2.603, 12.848], [3.797, 6.252, 19.226], [4.795, 7.423, 14.623], [7.441, 5.529, 13.165], [4.958, 0.689, 15.872], [10.1, 2.295, 14.751], [1.787, 1.81, 14.192], [7.48, 6.175, 17.671], [0.918, 4.519, 17.834], [3.463, 4.264, 17.82]]}, "notes_on_the_results": {"known_limit": "Where our DFT code holds a lanthanide's 4f shell in the core, it uses pslibrary's PAW files with an added f projector. That projector was set by agreement with VASP, so a repeat in VASP isn't wholly independent. "}, "run_times": ["melt and quench of 2 cells with the learned potential PET-MAD, 64 runs (168 atoms): 2,068 to 5,717 s each on 4 vCPUs (AMD EPYC, Intel Xeon).", "r²SCAN relaxation in our DFT code, 128 runs (168 atoms): 324 to 1,745 s each on 16 vCPUs (AMD EPYC, Intel Xeon).", "HSE06 single point in our DFT code, 4 runs (168 atoms): 558 to 1,203 s each on 16 vCPUs (AMD EPYC, Intel Xeon)."]}